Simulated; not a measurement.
{"formula": "YHS", "space_group": "P-6m2", "property": "band gap", "method": {"name": "HSE06, without phonons or spin–orbit coupling, but for the values that name the coupling", "program": "dft", "known_error": "In our tests on 150 semiconductors to which it gave 1 to 4 eV, HSE06 missed the measured gap by 0.3 eV on average, and was up to about 1 eV too narrow in ionic ones."}, "values": {"band_gap_eV": 2.5, "gap_type": "indirect", "valence_top_at": "A", "conduction_bottom_at": "Γ", "least_direct_gap_eV": 3.06, "least_direct_gap_at": "A", "band_gap_with_spin_orbit_eV": 2.5}, "structure": {"cell": {"a": 3.745, "c": 3.749}, "sites": [["Y", "1a", 0, 0, 0], ["H", "1c", "1/3", "2/3", 0], ["S", "1f", "2/3", "1/3", 0.5]], "relaxed_in": "r²SCAN", "starting_structure": "a calculated one, made by putting other elements into a structure from the Materials Project or the Crystallography Open Database and relaxing it with the learned potential PET-OMat"}, "ground_state": {"method": "r²SCAN", "program": "dft", "energy_above_hull_meV_per_atom": 0, "band_gap_eV": 2.18, "magnetic_order": "none"}, "notes_on_the_results": {"notes": ["Spin–orbit coupling doesn't change the gap in r²SCAN on this structure, and so is taken not to change HSE06's."]}, "run_times": {"this_property": ["HSE06 single point (3 atoms, 6×6×6 k-mesh): 5 s on 16 vCPUs (AMD EPYC).", "r²SCAN+SOC single point with band energies (3 atoms, 6×6×6 k-mesh, with a search for the band edges over many further k-points): 9 s on 4 vCPUs (Intel Xeon).", "Together these used 1.9 vCPU-minutes.", "Of these, the runs added for a study of the band edges with spin–orbit coupling (methods run: r²SCAN+SOC) used 36 vCPU-seconds.", "A calculation may also rest on runs that weren't added for it."]}}